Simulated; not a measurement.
{"formula": "Ca8PdCu2", "space_group": "Cm", "property": "orbital make-up of the electronic states", "method": {"name": "r²SCAN, with Löwdin's projections of the states", "program": "our DFT code", "known_error": "In our tests on 61 crystals, our DFT code and VASP agreed within 0.05 eV on a centre and 1 point on a share nine times in ten, but another choice of orbitals often changes a share by 10 to 60% of itself, and typically moves a centre by 0.1 eV, or by 0.3 for an early metal's d and 0.7 for a metal's p."}, "notes": ["Our DFT code projects the states on free atoms' orbitals, made orthogonal by Löwdin's method, and our own script averages over energy, so counts and shares are approximate.", "A shell's centre is the mean energy of the middle 80% of its filled states, over all its element's atoms, and its marks are the means around their 10% and 90% points. Its count includes its share of the bonds, so a formally empty shell has one too.", "Energies are from the Fermi level, and states are counted down to −12 eV. A shell may have gaps between its marks, so its centre is a mean and needn't be a level. Weight in a distant band can pull a mark far out, and the centre too.", "Densities of states are of both spins, and are converged to about 5%, except beside narrow peaks and in dips. Those at the Fermi level are averaged over about 0.1 eV, so beside a steep edge they take in its tail.", "The empty d shell of Ca is projected on for the shares, and not for the counts.", "The d shell of Ca is wide enough to take in part of the neighbours' states, so its weight at the Fermi level can be too high."], "caution": "Some of these results are doubtful; see the notes after them.", "values": {"filled_shells": {"Pd 4d": {"electrons_per_atom": 9.7, "centre_eV": -3.05, "lower_mark_eV": -3.2, "upper_mark_eV": -2.9}, "Cu 3d": {"electrons_per_atom": 9.9, "centre_eV": -2.94, "lower_mark_eV": -3.1, "upper_mark_eV": -2.8}}, "states_at_the_fermi_level_per_eV_per_atom": 0.71, "mean_states_per_eV_per_atom_in_ranges_from_the_fermi_level": {"−1.5 to 0 eV": 0.52, "−0.3 to 0 eV": 0.58, "0 to 0.3 eV": 0.83, "0 to 1.5 eV": 1.08}, "shares_at_the_fermi_level_percent": {"Ca 3d": 57, "Cu 3d": 1, "Pd 4d": 1, "the rest": 41}, "states_at_the_fermi_level_per_eV_per_atom_of_its_element": {"Ca 3d": 0.55, "Pd 4d": 0.078, "Cu 3d": 0.048}}, "structure": {"cell": {"a": 8.713, "b": 13.173, "c": 6.535, "beta": 110.48}, "sites": [["Ca", "2a", 0, 0, 0], ["Ca", "2a", 0.2926, 0, 0.6224], ["Ca", "4b", 0.1359, 0.2985, 0.7892], ["Ca", "4b", 0.3542, 0.3699, 0.394], ["Ca", "4b", 0.4322, 0.1338, 0.1822], ["Pd", "2a", 0.6409, 0, 0.0136], ["Cu", "4b", 0.1588, 0.1865, 0.3363]], "relaxed_in": "r²SCAN", "starting_structure": "a calculated one from the Alexandria database"}, "ground_state": {"method": "r²SCAN", "program": "our DFT code", "energy_above_hull_meV_per_atom": 97, "magnetic_order": "none"}, "notes_on_the_results": {"notes": ["Within 1.5 eV of the Fermi level the density of states, per eV and atom and averaged over about 0.1 eV, is highest (1.26) at +0.95 eV. Within 1.5 eV of the Fermi level it is lowest (0.40) at −1.15 eV.", "The rest of the states lies in shells that aren't named, such as most elements' outer s, or in no orbital, as between the atoms. At the Fermi level it is so large that the named shells are a poor description. Most metals' empty p shells aren't projected on, so their neighbours' counts and shares take in part of that weight."]}, "run_times": {"this_property": ["Our DFT code, r²SCAN single point with density of states, 2 runs (11 atoms, 150 k-points, 1,100-point k-mesh for the density of states): 90 to 97 s each on 16 vCPUs (AMD EPYC).", "Of these, the runs added for the analysis of the shells (methods run: r²SCAN) used 24 vCPU-minutes.", "Of these, the runs added for the analysis of the Fermi level (methods run: r²SCAN) used 26 vCPU-minutes.", "A calculation may also rest on runs that weren't added for it."]}}